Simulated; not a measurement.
{"title": "A matched pair for the selective deposition of HfO₂: HfCp(NMe₂)₃, with no inhibitor, on Cu(111) and on SiOCH", "precursor": "HfCp(NMe₂)₃ [(cyclopentadienyl)tris(dimethylamido)hafnium]", "series": ["Selective deposition: each precursor, with no inhibitor, on two surfaces. The first is bare Cu(111), and the second is methylated amorphous SiO₂ (a model of SiOCH), with 2.8 Si–CH₃ and 1.4 OH per nm²", "Selective deposition: HfCp(NMe₂)₃ [(cyclopentadienyl)tris(dimethylamido)hafnium], with no inhibitor, on two surfaces. The first is bare Cu(111), and the second is each member in turn"], "method": "Plane-wave PAW DFT, on periodic slabs. Learned potentials quenched any glass and proposed the poses and paths, and r²SCAN+rVV10 refined the lowest, so it gives the structures, bond lengths and charges. The other functionals' energies are single points on those structures, with hybrids only where the slab has a gap. A lower pose or path may exist, and only a few sorts of first reaction were searched.", "known_errors": "Such calculations failed our test of whether they predict a measured selectivity. A kinetic rule, which we fixed beforehand, turned their energies into a call of growth on one surface, on the other, or with no selectivity. It was right for 22 of 50 published cases (44%), where always saying “no selectivity” is right for 25. Of the 25 selective cases it got 6 and had 3 backwards, and it called 9 of the other 25 selective. Where all the functionals agreed it was right for 19 of 38. On 24 further cases it got 11, as does that same guess. This tests the slabs, the energies and that rule together, and says nothing of any one energy's accuracy. The simpler comparisons of rates that are given here weren't tested themselves, and neither they nor the methods' agreement should be read as a forecast of whether or where a film grows. Each surface is one small, ideal patch, which is taken to stay as it is. A rate is that of the most reactive site that was found, however scarce, so a face with few such sites can seem as reactive as one with many. Steps, grain boundaries, dirt, later reactions, the precursor's decomposition in the gas and the growth of nuclei are left out, so a ratio of first steps' rates isn't a film's selectivity. This method's transition states missed our check against measurements: r²SCAN+rVV10 put 18 of 19, mostly of small molecules on silicon and metals, lower against the gas than experiments do, and was off by 0.38 eV on average (76% of their mean size, or 3.7 decades in a rate at 250 °C), and rev-vdW-DF2 by 0.30 eV (59%). A second check judged r²SCAN+rVV10's mean errors by pass marks that we fixed beforehand. Its measurements are mostly of small molecules, and its desorptions mostly of weakly bound ones, near 200 K. The 55 free-energy barriers to desorption from metals were 22% off, mostly too high, which passes, but is no better than guessing one value for all (rev-vdW-DF2 was 30% off, mostly too low, and misses). Without Au and Ag r²SCAN+rVV10's error is 32%, which would miss. The 31 on bare oxides and graphite were 18% off, which passes (rev-vdW-DF2 was 29% off, and misses). The 20 prefactors of desorption were 1.5 decades off, mostly too high, which only just passes, but is no better than guessing one value for all. The 16 free-energy barriers to a first reaction on metals were 26% off, mostly too low, which misses (rev-vdW-DF2 was 26% off, mostly too low, and misses). The 14 free-energy barriers to a layer's decomposition on metals were 51% off, mostly too high, which misses, and is no better than guessing one value for all (rev-vdW-DF2 was 50% off, and misses). The worst was four times too high, in a perfect layer that left its fragments no free site, and 3 more layers gave no value. The 10 chances that a precursor reacts at a collision were 4.2 decades off, too high in 8, which misses, and is no better than guessing one value for all (rev-vdW-DF2 was 4.0 decades off, too high in 8, and misses). About half of those references are our estimates from the dose that saturates a face, whereas the calculation is for its best site. The 12 chances that H₂ or CH₄ reacts at a collision with a metal were 1.6 decades off, too high in 12, which passes (rev-vdW-DF2 was 1.0 decades off, too high in 10, and passes). The 43 full layers' densities were 27% off, which misses. On metals the outcome was right for 42 of 43 molecules that react on heating, and 18 of 27 that leave whole, which misses. Another 5 of its slowest cases hadn't ended. No rate was checked for a precursor of Mo, Ru or Hf, on a native oxide, or for any precursor on a layer. The SiOCH slab may not be in its lowest form. ", "definitions": "Energies are electronic ones, in eV, with no zero-point term. A binding energy, a top and a reaction energy count from the surface and the molecule apart, and are negative where they lie lower. A reaction's top is its highest saddle, or what stands in for one, and its products may lie higher still. Its barrier is that top above the whole molecule's bound state, as it's given. No barrier was searched between that state and the gas or a path's start, so the desorption barrier is taken as the binding's size. A reaction's values are those of the site where its path was followed, and its product may lie lower at another. A table of the fastest reaction's rates takes each method's own fastest at each temperature. A star marks what is bound to the surface, and ·H a molecule or ligand that has taken up a hydrogen.", "rates": {"about": "Rates are by transition-state theory, from each named method's energies on r²SCAN+rVV10's structures, with a value for each temperature. The spread is the range of the methods' logarithms. rev-vdW-DF2 and optB88-vdW are close kin, so their agreement shows little. Gases are ideal, with their translation, rigid rotation, symmetry number and spin. Calculated vibrations are r²SCAN+rVV10's harmonic ones, of the whole molecule and of the surface's light atoms that it engages. A small imaginary one counts as real, and any under 50 cm⁻¹ is raised to that. Estimated vibrations come from a rule of ours, which turns a gas's rigid motions into soft vibrations and is fitted to calculated ones, so their prefactors are only typical ones. On 919 calculated states, most of them outside that fit, it misses the free energy's thermal part by 12% on average (about 13-fold in a rate at 280 °C), and by far more with bulky ligands, so it's shifted to match a like calculated state where there is one. Every site is taken to cover 0.2 nm², to match the calculated one, to ignore its neighbours and to trap each molecule that strikes it while it's empty. Desorption follows from that by detailed balance. “At once” marks a constant over kT/h, about 10¹³ s⁻¹, where this theory fails and no spread is given. A reaction's rate is how fast an unreacted site is converted for good, if that were its only reaction. A product can fall back until its by-product leaves, or until a further step uses it up, which is assumed to take a second. Only the time that a site spends unreacted is counted, so a rate can exceed that step's. An H atom that splits off an arriving molecule on a metal is assumed not to return. The rate includes the wait for a molecule, so it can't exceed the collisions, and methods that all reach that limit may still differ on the barrier. Tunnelling, other conformers and a weakly bound molecule's free gliding are left out, so the spread isn't the whole error. These are single steps on an ideal face, and not rates of growth.", "celsius": [150, 250, 350], "pressures_Pa": {"precursor": 10}}, "surfaces": {"Cu(111)": {"is": "bare Cu(111)", "work_function_eV": {"r²SCAN+rVV10": 4.93}}, "SiOCH": {"is": "methylated amorphous SiO₂ (a model of SiOCH), with 2.8 Si–CH₃ and 1.4 OH per nm²", "note": "This is one patch of 1.5 nm² of one glass, whose sites differ from each other and from other patches'. It has strained small rings, and hollows about 5 Å deep. Its methyls are all on top, where a real low-k film also has them inside, and often pores.", "slab's_band_edges_from_the_vacuum_eV": {"r²SCAN+rVV10": {"highest_filled": -7.73, "lowest_empty": -1.43}, "HSE06-D3(BJ)": {"highest_filled": -8.57, "lowest_empty": -1.24}}}}, "precursor_on_the_clean_surfaces": {"Cu(111)": {"cell": "0.88 nm², 64 atoms before the gas, 4×4 k-points and 510 eV", "doubts": ["Some of these results are doubtful; see the notes after them."], "whole_molecule": {"held_by": "3 bonds between its N and the face's Cu and 3 bonds between its Hf and the face's Cu", "shortest_distances_Å": {"its N to the face's Cu": 2.24, "its Hf to the face's Cu": 3.09}, "its_most_stretched_bond": "Hf–N, by 4%", "bader_charge_of_the_bound_molecule_e": 0.0, "binding_energy_eV": {"r²SCAN+rVV10": -1.37, "rev-vdW-DF2": -0.8, "optB88-vdW": -1.01, "spread": "0.57 eV (42%)"}, "vibrations": "calculated", "desorption": {"log10_prefactor_per_second_at_250_C": 21.4, "log10_rate_constant_per_second": {"r²SCAN+rVV10": [5.9, 8.9, 10.8], "rev-vdW-DF2": [12.6, "at once", "at once"], "optB88-vdW": [10.1, 12.3, "at once"], "spread": [6.7, null, null]}}}, "fastest_reaction_by_r²SCAN+rVV10_at_250_C": {"equation": "HfCp(NMe₂)₃ → C₁₁H₂₂HfN₃* + H*, by C–H scission", "doubts": ["Some of these results are doubtful; see the notes after them."], "sort": "scission of one of its C–H bonds", "lengths_at_its_top_Å": {"C–H, parting": 1.83}, "bader_charge_of_the_gas's_atoms_at_its_end_e": 0.03, "barrier_eV": {"r²SCAN+rVV10": 0.72, "rev-vdW-DF2": 0.46, "optB88-vdW": 0.47, "spread": "0.26 eV (36%)"}, "top_eV": {"r²SCAN+rVV10": -0.64, "rev-vdW-DF2": -0.34, "optB88-vdW": -0.53, "spread": "0.30 eV (47%)"}, "reaction_energy_eV": {"r²SCAN+rVV10": -0.87, "rev-vdW-DF2": -0.5, "optB88-vdW": -0.7, "spread": "0.37 eV (43%)"}, "vibrations": "calculated", "log10_prefactor_per_second_at_250_C": 15.0, "notes_on_the_results": {"doubts": ["By r²SCAN+rVV10 at 250 °C its H could return within a second, so its rate holds only if that H is carried off."]}}, "log10_rate_of_the_fastest_reaction_per_site_per_second": {"r²SCAN+rVV10": [4.1, 3.9, 3.3], "rev-vdW-DF2": [2.5, 1.6, 0.9], "optB88-vdW": [4.0, 3.3, 2.5], "spread": [1.6, 2.3, 2.4]}, "other_reactions": [{"equation": "HfCp(NMe₂)₃ → Hf(C₅H₅)(NMe₂)₂* + NMe₂*", "doubts": ["Some of these results are doubtful; see the notes after them."], "r²SCAN+rVV10": {"top_eV": -0.77, "reaction_energy_eV": -1.3}, "notes_on_the_results": {"doubts": ["At 250 °C its product mostly falls back.", "On its path the molecule comes near its periodic image, so the values include that contact."]}}, {"equation": "HfCp(NMe₂)₃ → Hf(NMe₂)₃* + C₅H₅*", "doubts": ["Some of these results are doubtful; see the notes after them."], "r²SCAN+rVV10": {"top_eV": -0.23, "reaction_energy_eV": -1.75}, "notes_on_the_results": {"doubts": ["Another proposed path, which might be lower, came to nothing in DFT.", "On its path the molecule comes near its periodic image, so the values include that contact.", "Its reaction energy is that of a lower form of the product, to which no way was calculated."]}}], "notes_on_the_results": {"doubts": ["The bound molecule comes within 2.3 Å of its periodic image, so its energy includes that contact."]}}, "SiOCH": {"cell": "1.45 nm², 109 atoms before the gas, 1×1 k-points and 540 eV", "whole_molecule": {"held_by": "1 hydrogen bond between its N and the face's H", "shortest_distances_Å": {"its N to the face's H": 1.6}, "its_most_stretched_bond": "Hf–N, by 3%", "bader_charge_of_the_bound_molecule_e": 0.1, "binding_energy_eV": {"r²SCAN+rVV10": -1.01, "rev-vdW-DF2": -0.91, "optB88-vdW": -1.2, "HSE06-D3(BJ)": -1.09, "ωB97M-V": -1.04, "spread": "0.29 eV (29%)"}, "vibrations": "calculated", "desorption": {"log10_prefactor_per_second_at_250_C": 19.6, "log10_rate_constant_per_second": {"r²SCAN+rVV10": [8.6, 10.7, 12.1], "rev-vdW-DF2": [9.8, 11.7, 12.9], "optB88-vdW": [6.4, 8.9, 10.6], "HSE06-D3(BJ)": [7.7, 10.0, 11.5], "ωB97M-V": [8.3, 10.5, 11.9], "spread": [3.4, 2.8, 2.3]}}}, "fastest_reaction_by_r²SCAN+rVV10_at_250_C": {"equation": "O–H* + HfCp(NMe₂)₃ → O–Hf(C₅H₅)(NMe₂)₂* + HNMe₂", "sort": "exchange of its NMe₂ with the face's O–H", "lengths_at_its_top_Å": {"O–H, parting": 1.16, "H–N, forming": 1.31, "Hf–O, forming": 3.5}, "barrier_eV": {"r²SCAN+rVV10": 0.13, "rev-vdW-DF2": 0.12, "optB88-vdW": 0.12, "HSE06-D3(BJ)": 0.17, "ωB97M-V": 0.19, "spread": "0.07 eV (54%)"}, "top_eV": {"r²SCAN+rVV10": -0.88, "rev-vdW-DF2": -0.8, "optB88-vdW": -1.08, "HSE06-D3(BJ)": -0.92, "ωB97M-V": -0.85, "spread": "0.28 eV (32%)"}, "reaction_energy_with_the_by_product_in_the_gas_eV": {"r²SCAN+rVV10": -1.51, "rev-vdW-DF2": -1.42, "optB88-vdW": -1.66, "HSE06-D3(BJ)": -1.67, "ωB97M-V": -1.61, "spread": "0.25 eV (17%)"}, "desorption_barrier_of_the_by_product_eV": {"r²SCAN+rVV10": 0.63, "rev-vdW-DF2": 0.47, "optB88-vdW": 0.61, "HSE06-D3(BJ)": 0.5, "ωB97M-V": 0.7, "spread": "0.23 eV (37%)"}, "vibrations": "calculated", "log10_prefactor_per_second_at_250_C": 12.5}, "log10_rate_of_the_fastest_reaction_per_site_per_second": {"r²SCAN+rVV10": [4.1, 4.0, 3.6], "rev-vdW-DF2": [4.1, 3.9, 3.0], "optB88-vdW": [4.1, 4.1, 4.0], "HSE06-D3(BJ)": [4.1, 4.1, 3.8], "ωB97M-V": [4.1, 4.0, 3.4], "spread": [0.0, 0.2, 1.0]}, "other_reactions": [{"equation": "O–H* + HfCp(NMe₂)₃ → O–Hf(NMe₂)₃* + CpH", "r²SCAN+rVV10": {"top_eV": 0.12, "reaction_energy_with_the_by_product_in_the_gas_eV": -0.7}}]}}, "comparison": {"about": "These are calculated steps on ideal slabs, and no forecast of whether or where a film grows, even where the methods agree. A rule that we built on such steps called 22 of 50 published cases of selective deposition rightly (44%), where always saying “no selectivity” gets 25. What follows comes from the same states as the rates above. The precursor's uptake is how often an empty site gains it for at least a second. Where the bound molecule stays that long, every collision is assumed to count, less any that a calculated saddle before that state turns back. Otherwise it's the collisions times the chance of its likeliest reaction that leaves its central atom there. It has a range where a product can fall back or carry that atom off, or where the whole molecule, if it ignored its neighbours, would fill most sites but leaves within a second, as the further step that uses that state up takes a second or no time. Where r²SCAN+rVV10 has a by-product leave within that second, its calculated exit is the further step, and gives no range.", "log10_of_the_precursor's_uptake_on_Cu(111)_over_that_on_SiOCH": {"r²SCAN+rVV10": [0.0, -0.1, -0.3], "rev-vdW-DF2": [-1.6, -2.3, -2.1], "optB88-vdW": [-0.1, -0.8, -1.6], "spread": [1.6, 2.2, 1.8]}, "at_250_C": "By r²SCAN+rVV10, on Cu(111) the precursor is taken up by reacting (HfCp(NMe₂)₃ → C₁₁H₂₂HfN₃* + H*, by C–H scission), at about 10^4 s⁻¹. On Cu(111) that holds only if the H that it loses doesn't return, which is unlikely unless it reacts further, as the step is uphill in free energy even with that H gone as H₂. On SiOCH the precursor is taken up by reacting (O–H* + HfCp(NMe₂)₃ → O–Hf(C₅H₅)(NMe₂)₂* + HNMe₂), at about 10^4 s⁻¹. Its calculated uptake is within tenfold on the two by r²SCAN+rVV10 and optB88-vdW, but at least tenfold faster on SiOCH by rev-vdW-DF2. It's over 1 s⁻¹ on both by all 3 methods."}, "run_times": {"about": "Measured hours of all the calculations that this pair draws on, most of which other records share. A card is a GPU.", "programs": ["dft", "dft", "PET-MAD-S 1.6.0", "dft-python", "simple-dftd3 1.7"], "r²SCAN+rVV10": {"core_hours": 930.4, "card_hours": 0.28}, "rev-vdW-DF2": {"core_hours": 46.77}, "optB88-vdW": {"core_hours": 42.5}, "HSE06-D3(BJ)": {"core_hours": 0.13, "card_hours": 0.05}, "ωB97M-V": {"core_hours": 0.22, "card_hours": 0.11}, "searches, and other runs": {"core_hours": 223.4, "card_hours": 0.07}}}